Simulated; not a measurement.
{"material": "amorphous SiO₂/largely crystalline HfO₂ with an oxide layer of 75% Lu and 25% La", "family": "dipole layers between amorphous silica and largely crystalline hafnia", "design": {"dopant": "La", "codopant": "Lu", "share": 75}, "added_cations_1e14_per_cm2": {"La": 1.81, "Lu": 5.44}, "method": "Learned potentials made this structure. NEP89 quenched the two films, and PET-MAD relaxed them, and then, with every mass set to 25 u, melted the middle of the stack at 5000 K, held it at 3200 K for 4.5 ps, cooled it to 1400 K in 9 ps and then to 100 K, and relaxed it. r²SCAN at 500 eV (PAW, Γ point, dipole correction) then relaxed it for up to 12 steps, towards 0.12 eV/Å. Atoms tagged 0 stayed where the potentials put them, and those tagged 2 moved as one body. The undoped stacks' and crystalline oxides' values were calculated beforehand in the DFT code, with the same PAW files. A threshold shift is the vacuum step of a blank, which is the same stack with a layer of HfO₂, less this stack's.", "check_against_measurements": "This method missed its check: for six elements, differences between mean shifts were 0.32 V off, where 0.25 was allowed and predicting no change gives 0.44. That supports a large change's direction, and not its size. The other quantities are unchecked. No measured shift was compared for Lu.", "limits": "There is no silicon channel, gate metal or fixed charge, and the layer was put at the interface by hand. The potentials have no explicit long-range electrostatics. PET-MAD's energies favour large dipoles more than r²SCAN's do, so it probably exaggerates differences between layers. The slab's free faces can set its gap. The melt's height is fixed by an assumed volume for each oxide, which the added thickness mostly repeats.", "note": "This is one small glass. Its step scatters from glass to glass by 0.6 to 1.2 V, depending on the layer, so only the mean of many is a prediction. A state's shares are as the DFT code divides it among the atoms, and another division would give other shares.", "zero_of_the_shifts": "The blank only adds HfO₂ to HfO₂, which should shift nothing, yet its vacuum step lies 0.26 ± 0.05 V from that of the stack with no layer, for an unknown cause. So the zero of these shifts is unsure by about that much, and those from the blank were mostly more negative than the measured ones.", "threshold_shift_of_all_cells_V": {"mean": -0.294, "standard_error": 0.073, "cells": 128, "mean_from_the_stack_with_no_layer": -0.029}, "r2SCAN": {"vacuum_step_hafnia_less_silica_eV": -0.704, "slab_gap_eV": 3.904, "highest_filled_state_shares": {"Si": 0.03, "O": 0.91, "Hf": 0.0, "La": 0.0, "Lu": 0.05}, "lowest_empty_state_shares": {"Si": 0.0, "O": 0.41, "Hf": 0.53, "La": 0.05, "Lu": 0.01}, "threshold_shift_V": 0.307, "largest_force_left_eV_per_angstrom": 0.107, "dopants": {"La": {"effective_coordination_number": 5.78, "oxygen_bond_angstrom": 2.475, "share_of_its_oxygens_on_Si": 0.58, "share_of_its_oxygens_on_Hf": 0.42}, "Lu": {"effective_coordination_number": 5.06, "oxygen_bond_angstrom": 2.195, "share_of_its_oxygens_on_Si": 0.67, "share_of_its_oxygens_on_Hf": 0.29}}, "Si_O_Si_bridges": 39, "oxygens_on_one_Si": 18, "O_O_bonds": 0}, "structure_from_the_learned_potentials": {"cell_angstrom": [10.5, 10.5, 30.0], "elements": "Si O O Si Si Si Si O O Si Si O Si O O O O O O Si O O Si O O O O Si O Si O Si O O O O O O Si O O O Si O Si O Si Si O Si O Si Si O O Si O O O O O O O Si O Si O O O O O O O O O O Hf O O O O O O Hf Hf O Hf Hf Hf Hf O Hf O O Hf Hf Hf O O O O O O Hf Hf O O O O O O O Hf O O Hf O O O O O Hf O Hf O O O O O O O Hf O Hf O Hf Hf O O O Hf O Hf Hf O La O O O O O O Lu Lu Lu Lu O Lu O Lu La O O O", "tags": "11100111110010101000110110011010100010101011100001110010100110110111010111121121121111111211121121112122112111212211122121112212122112112111221111111111111111111111", "positions_angstrom": [[0.068, 1.328, 12.158], [1.781, 3.91, 11.799], [7.118, 2.328, 12.773], [3.596, 3.694, 6.534], [5.059, 10.08, 8.354], [8.252, 3.31, 12.194], [7.044, 5.772, 13.377], [1.345, 2.663, 17.786], [1.143, 0.768, 13.196], [3.289, 7.419, 14.542], [6.963, 6.134, 8.121], [6.933, 4.547, 8.412], [9.125, 9.586, 10.701], [4.485, 0.013, 5.144], [4.404, 2.233, 13.126], [4.47, 0.942, 7.658], [9.475, 0.058, 11.985], [0.477, 1.61, 7.801], [4.698, 9.013, 7.206], [1.615, 8.083, 6.993], [7.524, 6.498, 14.766], [10.456, 6.179, 9.242], [4.222, 6.594, 6.487], [4.39, 4.61, 10.684], [9.698, 2.655, 12.623], [10.227, 4.294, 7.143], [6.672, 10.283, 8.52], [3.515, 8.608, 10.656], [8.43, 0.88, 16.275], [5.058, 1.201, 6.141], [8.116, 3.511, 10.606], [3.952, 9.093, 5.742], [9.659, 10.453, 9.489], [4.401, 7.62, 5.206], [2.312, 8.982, 5.784], [0.42, 6.954, 6.92], [2.314, 8.806, 14.377], [8.428, 6.353, 7.419], [4.352, 3.404, 9.642], [5.656, 6.439, 7.229], [10.154, 8.335, 10.79], [4.059, 3.789, 8.082], [1.744, 3.008, 10.463], [3.207, 2.35, 10.171], [7.196, 3.23, 9.308], [4.502, 2.638, 5.69], [7.608, 0.792, 7.622], [0.862, 3.185, 7.618], [8.03, 2.126, 8.493], [6.584, 7.725, 10.874], [2.282, 3.638, 14.582], [0.68, 7.031, 10.45], [9.959, 5.845, 7.659], [2.048, 3.235, 6.518], [7.578, 9.074, 10.878], [10.395, 0.1, 8.055], [6.976, 6.932, 9.536], [1.39, 3.783, 9.045], [3.802, 5.15, 5.886], [4.101, 9.696, 9.577], [2.984, 9.409, 11.914], [8.996, 0.065, 7.192], [7.035, 7.107, 12.339], [5.87, 1.785, 13.669], [0.916, 9.347, 7.794], [9.23, 9.998, 16.058], [5.775, 2.59, 9.703], [4.973, 7.854, 10.968], [6.688, 1.162, 6.306], [0.6, 6.397, 11.919], [2.917, 7.122, 7.402], [9.122, 3.682, 17.752], [9.208, 9.659, 20.043], [1.413, 3.479, 20.187], [6.236, 8.856, 16.195], [6.745, 0.311, 24.856], [7.094, 8.035, 17.707], [1.333, 8.312, 17.963], [8.675, 6.088, 23.216], [9.4, 4.512, 20.165], [3.976, 2.87, 20.356], [9.939, 4.047, 22.475], [6.515, 9.745, 18.582], [7.874, 3.324, 19.405], [2.156, 9.483, 16.391], [6.292, 4.127, 20.351], [2.674, 9.221, 19.798], [5.152, 7.042, 20.304], [10.472, 2.389, 21.38], [5.272, 5.888, 23.726], [9.16, 7.374, 20.961], [5.625, 2.38, 21.735], [2.76, 6.105, 13.78], [3.585, 9.479, 23.684], [7.348, 10.418, 20.236], [10.301, 5.932, 21.836], [7.611, 7.666, 22.51], [3.681, 0.249, 20.689], [0.362, 10.116, 15.905], [6.087, 6.541, 18.61], [6.657, 4.889, 24.7], [2.74, 0.038, 18.19], [0.377, 7.588, 22.98], [5.505, 9.93, 23.666], [2.608, 6.515, 18.043], [6.618, 8.516, 20.867], [7.419, 2.754, 22.767], [6.074, 6.271, 21.936], [3.74, 5.481, 19.856], [3.587, 7.988, 21.339], [1.997, 2.551, 22.601], [8.826, 6.715, 17.938], [2.749, 0.622, 22.429], [6.07, 7.958, 23.836], [5.703, 4.965, 13.458], [0.272, 4.33, 18.649], [1.262, 5.171, 17.003], [6.39, 0.343, 22.049], [4.631, 4.174, 22.703], [6.398, 1.69, 19.887], [3.518, 6.619, 24.228], [2.883, 4.134, 21.688], [8.254, 4.814, 12.806], [10.051, 7.985, 19.011], [8.553, 9.345, 23.127], [9.897, 0.879, 22.571], [3.85, 7.966, 18.822], [8.91, 2.475, 24.806], [0.86, 6.186, 19.329], [1.846, 5.714, 22.194], [4.465, 1.365, 23.253], [2.541, 1.788, 19.244], [9.56, 4.141, 15.053], [8.187, 1.003, 23.687], [3.843, 5.036, 17.253], [10.227, 9.333, 21.906], [8.311, 4.13, 23.901], [0.983, 8.496, 20.481], [1.258, 0.874, 20.571], [6.606, 3.384, 17.731], [2.468, 7.746, 22.984], [1.464, 9.678, 22.732], [4.972, 4.066, 18.741], [2.566, 3.644, 16.467], [6.161, 2.274, 15.2], [0.25, 8.562, 13.334], [3.48, 0.32, 15.646], [2.214, 7.656, 10.155], [3.041, 7.482, 16.217], [5.744, 0.148, 13.705], [0.154, 6.749, 14.617], [8.916, 1.806, 20.222], [3.824, 4.366, 12.726], [6.614, 8.705, 14.137], [0.723, 4.89, 13.545], [9.296, 5.997, 15.9], [4.741, 7.843, 14.09], [8.126, 2.911, 16.009], [3.951, 2.516, 17.754], [3.263, 0.317, 13.434], [5.459, 0.691, 16.844], [0.713, 1.767, 10.737], [8.99, 9.066, 17.399], [8.748, 9.219, 14.703]]}, "structure_after_r2SCAN": {"cell_angstrom": [10.5, 10.5, 30.0], "elements": "Si O O Si Si Si Si O O Si Si O Si O O O O O O Si O O Si O O O O Si O Si O Si O O O O O O Si O O O Si O Si O Si Si O Si O Si Si O O Si O O O O O O O Si O Si O O O O O O O O O O Hf O O O O O O Hf Hf O Hf Hf Hf Hf O Hf O O Hf Hf Hf O O O O O O Hf Hf O O O O O O O Hf O O Hf O O O O O Hf O Hf O O O O O O O Hf O Hf O Hf Hf O O O Hf O Hf Hf O La O O O O O O Lu Lu Lu Lu O Lu O Lu La O O O", "tags": "11100111110010101000110110011010100010101011100001110010100110110111010111121121121111111211121121112122112111212211122121112212122112112111221111111111111111111111", "positions_angstrom": [[0.134, 1.292, 12.147], [1.82, 3.865, 11.794], [7.177, 2.248, 12.679], [3.596, 3.694, 6.534], [5.059, 10.08, 8.354], [8.31, 3.265, 12.16], [7.098, 5.712, 13.373], [1.422, 2.604, 17.79], [1.22, 0.751, 13.185], [3.382, 7.377, 14.541], [6.963, 6.134, 8.121], [6.933, 4.547, 8.412], [9.166, 9.556, 10.708], [4.485, 0.013, 5.144], [4.491, 2.179, 13.11], [4.47, 0.942, 7.658], [9.554, 0.016, 11.987], [0.477, 1.61, 7.801], [4.698, 9.013, 7.206], [1.615, 8.083, 6.993], [7.607, 6.46, 14.739], [10.462, 6.165, 9.239], [4.222, 6.594, 6.487], [4.416, 4.599, 10.684], [9.749, 2.612, 12.603], [10.227, 4.294, 7.143], [6.672, 10.283, 8.52], [3.535, 8.577, 10.648], [8.535, 0.83, 16.264], [5.058, 1.201, 6.141], [8.161, 3.529, 10.583], [3.952, 9.093, 5.742], [9.661, 10.433, 9.489], [4.401, 7.62, 5.206], [2.312, 8.982, 5.784], [0.42, 6.954, 6.92], [2.417, 8.767, 14.384], [8.428, 6.353, 7.419], [4.373, 3.399, 9.634], [5.656, 6.439, 7.229], [10.201, 8.312, 10.781], [4.059, 3.789, 8.082], [1.769, 2.984, 10.445], [3.23, 2.336, 10.142], [7.21, 3.235, 9.306], [4.502, 2.638, 5.69], [7.608, 0.792, 7.622], [0.862, 3.185, 7.618], [8.03, 2.126, 8.493], [6.61, 7.703, 10.88], [2.388, 3.603, 14.566], [0.711, 7.001, 10.437], [9.959, 5.845, 7.659], [2.048, 3.235, 6.518], [7.623, 9.041, 10.914], [10.395, 0.1, 8.055], [6.986, 6.935, 9.527], [1.39, 3.783, 9.045], [3.802, 5.15, 5.886], [4.112, 9.68, 9.581], [2.983, 9.356, 11.913], [8.996, 0.065, 7.192], [7.068, 7.027, 12.314], [5.964, 1.737, 13.634], [0.916, 9.347, 7.794], [9.338, 9.946, 16.038], [5.794, 2.589, 9.706], [5.004, 7.85, 10.978], [6.688, 1.162, 6.306], [0.641, 6.363, 11.904], [2.917, 7.122, 7.402], [9.204, 3.626, 17.754], [9.286, 9.588, 20.02], [1.49, 3.42, 20.184], [6.363, 8.824, 16.183], [6.822, 0.242, 24.851], [7.182, 8.002, 17.715], [1.428, 8.246, 17.953], [8.752, 6.018, 23.211], [9.477, 4.458, 20.165], [4.058, 2.78, 20.359], [10.016, 3.978, 22.47], [6.624, 9.733, 18.56], [7.959, 3.27, 19.405], [2.249, 9.428, 16.402], [6.368, 4.092, 20.313], [2.766, 9.144, 19.806], [5.239, 6.952, 20.298], [10.565, 2.319, 21.384], [5.349, 5.818, 23.72], [9.243, 7.317, 20.973], [5.692, 2.317, 21.742], [2.841, 6.081, 13.756], [3.662, 9.409, 23.679], [7.437, 10.363, 20.236], [10.374, 5.864, 21.84], [7.688, 7.596, 22.505], [3.782, 0.141, 20.709], [0.467, 10.073, 15.897], [6.165, 6.493, 18.589], [6.734, 4.819, 24.694], [2.806, -0.034, 18.199], [0.454, 7.519, 22.975], [5.582, 9.86, 23.66], [2.702, 6.446, 18.028], [6.694, 8.443, 20.842], [7.496, 2.684, 22.761], [6.162, 6.198, 21.938], [3.825, 5.396, 19.847], [3.671, 7.889, 21.34], [2.074, 2.481, 22.596], [8.898, 6.659, 17.954], [2.826, 0.553, 22.423], [6.147, 7.889, 23.831], [5.762, 4.897, 13.485], [0.351, 4.277, 18.648], [1.353, 5.107, 16.998], [6.467, 0.274, 22.043], [4.708, 4.105, 22.697], [6.506, 1.647, 19.918], [3.595, 6.55, 24.223], [2.96, 4.068, 21.674], [8.303, 4.743, 12.824], [10.148, 7.923, 18.994], [8.63, 9.275, 23.122], [9.974, 0.81, 22.566], [3.944, 7.895, 18.82], [8.986, 2.405, 24.8], [0.934, 6.132, 19.31], [1.922, 5.644, 22.188], [4.542, 1.296, 23.247], [2.62, 1.723, 19.219], [9.673, 4.133, 15.062], [8.264, 0.934, 23.681], [3.926, 4.964, 17.235], [10.307, 9.257, 21.906], [8.388, 4.061, 23.896], [1.062, 8.439, 20.475], [1.37, 0.817, 20.584], [6.688, 3.281, 17.714], [2.545, 7.677, 22.978], [1.54, 9.608, 22.727], [5.056, 3.986, 18.713], [2.639, 3.58, 16.454], [6.295, 2.253, 15.148], [0.358, 8.54, 13.308], [3.566, 0.28, 15.658], [2.246, 7.619, 10.134], [3.141, 7.424, 16.213], [5.836, 0.104, 13.73], [0.25, 6.729, 14.609], [9.021, 1.749, 20.211], [3.885, 4.314, 12.733], [6.724, 8.642, 14.127], [0.797, 4.858, 13.538], [9.389, 5.998, 15.888], [4.834, 7.809, 14.095], [8.247, 2.873, 15.996], [4.026, 2.445, 17.746], [3.337, 0.266, 13.441], [5.591, 0.647, 16.782], [0.757, 1.725, 10.716], [9.093, 8.996, 17.361], [8.857, 9.186, 14.672]]}, "run_times": ["melt and quench of 2 cells with the learned potential PET-MAD, 64 runs (164 atoms): 2,063 to 4,478 s each on 4 vCPUs (AMD EPYC, Intel Xeon).", "r²SCAN relaxation, 128 runs (164 atoms): 134 to 1,118 s each on 16 vCPUs (AMD EPYC, Intel Xeon).", "HSE06 single point, 4 runs (164 atoms): 460 to 933 s each on 16 vCPUs (AMD EPYC, Intel Xeon)."]}